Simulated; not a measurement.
{"formula": "Sc6Sn2Sb", "space_group": "P-62m", "property": "Mössbauer parameters", "of": {"nucleus": "119Sn"}, "method": {"name": "r²SCAN", "program": "dft", "known_error": "In our tests its isomer shifts missed 27 measured ones by 0.12 mm/s on average, and its splittings were typically a quarter off, and too large for tin(II)."}, "notes": ["The parameters are for atoms at rest. Velocities are for the γ ray of 23.87 keV. The splitting has the sign of eQVzz, for the excited level's tabulated quadrupole moment Q of −132 mb (Stone, IAEA, INDC(NDS)-0833, 2021).", "The hyperfine field rests on the calculated magnetic order, leaves out its orbital and dipolar parts, and isn't given as a value. At Sb in Pd₂MnSb it was 15% too large (Phys. Rev. C 13, OSTI 7362589).", "The isomer shift is against CaSnO₃ or SnO₂, from the density at the nucleus by a straight line that is fitted to the measured shifts of 27 sites. How well it ranks similar crystals hasn't been tested.", "Spin–orbit coupling is left out, which can move the gradients at and beside Sn and Sb. In our tests it moved some heavy elements' by next to nothing, and Bi's in Bi₂Se₃ by over half.", "The gradients are those of the magnetic state, whose order, uneven filling of the orbitals or slight distortion can give a site a gradient or an asymmetry that the structure's symmetry forbids.", "The remaining notes are on the crystal's structure and ground state.", "r²SCAN can give a metal moments that are too large, or that the real one lacks, and can choose the wrong order."], "caution": "The crystal's structure or ground state is in some doubt; see the notes after the results.", "values": {"sites": {"Sn": {"isomer_shift_mm_per_s": 1.74, "quadrupole_splitting_mm_per_s": -0.51, "Vzz_1e21_V_per_m2": 6.16, "asymmetry": 0, "Vzz_axis": "along c", "contact_hyperfine_field_T": null}}}, "structure": {"cell": {"a": 7.717, "c": 4.169}, "sites": [["Sc", "3f", 0.2573, 0, 0], ["Sc", "3g", 0.5911, 0, 0.5], ["Sn", "2c", "1/3", "2/3", 0], ["Sb", "1b", 0, 0, 0.5]], "relaxed_in": "r²SCAN", "starting_structure": "a calculated one from the Alexandria database"}, "ground_state": {"method": "r²SCAN", "program": "dft", "energy_above_hull_meV_per_atom": 58, "magnetic_order": "ferromagnetic", "kind_of_order_is_decided_in_this_method": false}, "notes_on_the_results": {"notes": ["At Sn the calculation gives a contact hyperfine field of −14.9 T, counted as positive along the crystal's net spin moment.", "By Löwdin's projections, Sn's valence shell holds 1.43 s and 3.59 p electrons, of which the p orbital along the axis of Vzz holds 1.15 electrons, and the two across it 1.22 each on average. These counts move charge from anions to cations, so they compare only between sites with like neighbours, and to about 0.03 electron. In our tests an imbalance of under 0.2 electron followed the gradient poorly. In a few test crystals an s electron was worth about +3.6 mm/s of shift, and a p electron −0.4.", "The remaining notes are on the crystal's structure and ground state.", "The magnetic order is undecided, since the lowest states are too close to rank with confidence."]}, "run_times": {"this_property": ["r²SCAN single point with electric field gradients, 2 runs (9 atoms, spin-polarised): 80 s (1,215 k-points) and 2.6 min (2,420 k-points) on 16 vCPUs (AMD EPYC).", "r²SCAN single point (9 atoms, 576 k-points, spin-polarised): 3.0 min on 4 vCPUs (AMD EPYC).", "Together these used 75 vCPU-minutes."]}}